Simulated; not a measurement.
{"formula": "Cu2Ga2Se3S", "space_group": "C2", "property": "lattice thermal conductivity", "of": {"temperature_K": 600}, "method": {"name": "the phonons' Boltzmann equation with three-phonon, four-phonon and isotope scattering, and wave-like tunnelling between branches, on forces from r²SCAN", "program": "The DFT code, phono3py 4.13 and FourPhonon 1.3, with our own scripts for the force constants", "known_error": "In our test of r²SCAN near 300 K on 7 crystals with such strongly damped phonons, it was typically a factor of 1.4 from the measured value, and mostly too low."}, "notes": ["Se and S are ordered here on sites with like surroundings, over which a real sample may mix them at random. The conductivity is the ordered model's. Scattering by disorder is left out, so the disordered alloy's may be several times lower, above all where it mixes unlike masses.", "The conductivity is a mean over directions, for the perfect lattice as it is at 0 K, whether or not that survives to this temperature.", "The force constants were fitted to the forces in 178 randomly displaced supercells, with Born charges found by perturbation theory with r²SCAN.", "The strongest bonds set the cubic forces' share, which says little of a loosely held atom.", "The carriers' medians are weighted by the heat that each mode carries, and that of the free path needn't be the product of the other two. These medians follow whichever modes still carry the heat, so more scattering can raise them.", "Branches are counted from the lowest at each wavevector.", "The phonons' mesh has 1,210 wavevectors, and a listed mode's share of the heat is that of all its equivalent wavevectors together. The modes nearest Γ also stand for the longer waves that the mesh misses, so their shares, and those of the lowest frequencies, depend on the mesh. The four-phonon rates are sampled at random, so the lifetime and share of a mode that is scattered mostly that way can be far off.", "Tunnelling between branches is in the conductivity, and is left out of the shares of the heat and of the medians.", "The grains' walls are taken to scatter every phonon. The values by axis within one grain have the bulk crystal's tunnelling.", "An element's sites are numbered in the order in which the structure lists them.", "Wavevectors q are in the reciprocal axes of the conventional cell.", "The remaining notes are on the crystal's structure and ground state.", "r²SCAN puts Cu's and Ag's filled d levels too high, so such a compound's gap is typically 0.6 to 1.1 eV too narrow, and can close."], "caution": "Some of these results are doubtful; see the notes after them.", "values": {"conductivity_W_per_m_K": 3.2, "conductivity_by_axis_W_per_m_K": {"a": 3.3, "b": 3.1, "c": 3.0}, "isotopically_pure_conductivity_W_per_m_K": 3.2, "conductivity_in_100_nm_grains_W_per_m_K": 1.8, "conductivity_by_axis_within_one_100_nm_grain_W_per_m_K": {"a": 1.8, "b": 1.8, "c": 1.7}, "frequency_below_which_heat_is_carried_in_100_nm_grains_cm-1": {"50%": 45, "90%": 89}, "percent_of_heat_by_the_lowest_three_branches_in_100_nm_grains": 82, "lattice_thermal_diffusivity_mm2_per_s": 1.6, "isochoric_heat_capacity_MJ_per_m3_K": 1.94, "heat_carriers": {"median_free_path_nm": 75, "median_speed_km_per_s": 2.5, "median_lifetime_ps": 25, "percent_of_heat_capacity_that_carries_half_the_heat": 0.34}, "frequency_below_which_heat_is_carried_cm-1": {"50%": 30, "90%": 69}, "percent_of_heat_by_frequency_cm-1": {"0 to 20": 22, "20 to 30": 28, "30 to 40": 11, "40 to 50": 15, "50 to 60": 11, "60 to 70": 3, "70 to 80": 3, "80 to 90": 2, "90 to 100": 1, "over 100": 4}, "percent_of_heat_by_branch": {"1": 38, "2": 29, "3": 23, "4": 1, "5": 2, "6": 1, "7 to 24": 6}, "modes_that_carry_the_most_heat": [{"branch": 3, "at": "q = (0, 1/11, 0)", "equivalent_wavevectors": 2, "frequency_cm-1": 24, "speed_km_per_s": 4.3, "lifetime_ps": 76, "percent_of_heat": 3.5}, {"branch": 3, "at": "q = (1/5, 0, 0)", "equivalent_wavevectors": 2, "frequency_cm-1": 27, "speed_km_per_s": 4.3, "lifetime_ps": 74, "percent_of_heat": 3.4}, {"branch": 1, "at": "q = (0, 0, 1/11)", "equivalent_wavevectors": 2, "frequency_cm-1": 14, "speed_km_per_s": 2.6, "lifetime_ps": 180, "percent_of_heat": 3.0}, {"branch": 3, "at": "q = (1/5, 0, −1/11)", "equivalent_wavevectors": 2, "frequency_cm-1": 30, "speed_km_per_s": 4.5, "lifetime_ps": 55, "percent_of_heat": 2.9}, {"branch": 3, "at": "q = (0, 0, 1/11)", "equivalent_wavevectors": 2, "frequency_cm-1": 28, "speed_km_per_s": 4.5, "lifetime_ps": 53, "percent_of_heat": 2.8}, {"branch": 1, "at": "q = (0, 1/11, 0)", "equivalent_wavevectors": 2, "frequency_cm-1": 15, "speed_km_per_s": 2.7, "lifetime_ps": 140, "percent_of_heat": 2.4}, {"branch": 2, "at": "q = (0, 1/11, 0)", "equivalent_wavevectors": 2, "frequency_cm-1": 16, "speed_km_per_s": 2.8, "lifetime_ps": 120, "percent_of_heat": 2.4}, {"branch": 1, "at": "q = (1/5, 1/11, 0)", "equivalent_wavevectors": 4, "frequency_cm-1": 16, "speed_km_per_s": 2.0, "lifetime_ps": 130, "percent_of_heat": 2.2}], "heat_capacity_weighted_anharmonic_linewidth_percent_of_frequency": 5.6, "that_linewidth_without_four_phonon_scattering_percent": 3.1, "cubic_forces_at_classical_thermal_displacements_percent_of_harmonic": 30, "four_phonon_percent_of_heat_carrying_phonons_scattering": 22, "tunnelling_percent_of_conductivity": 5}, "structure": {"cell": {"a": 12.236, "b": 5.542, "c": 5.526, "beta": 116.53}, "sites": [["Cu", "4c", 0.1177, 0, 0.8518], ["Ga", "4c", 0.1232, 0.4804, 0.3787], ["Se", "2a", 0, 0.7396, 0], ["Se", "4c", 0.2502, 0.735, 0.7568], ["S", "2b", 0, 0.2409, 0.5]], "relaxed_in": "r²SCAN", "starting_structure": "a calculated one from the Open Quantum Materials Database"}, "ground_state": {"method": "r²SCAN", "program": "dft", "energy_above_hull_meV_per_atom": 4, "magnetic_order": "none"}, "notes_on_the_results": {"notes": ["The conductivity would be 28% higher without four-phonon scattering, and 1% lower in the relaxation-time approximation.", "Our own correction for the longest sound waves, which phono3py's mesh samples poorly, gives 17% of the conductivity.", "Tunnelling isn't calculated again for the mean values without four-phonon scattering, with one isotope of each element and in grains, but is held at 0.16 W/(m K).", "By the fitted force constants, the lowest optical mode at Γ is 67 cm⁻¹, with 59% of its kinetic energy on Cu and 29% on Se (19% on Se2); and the lowest mode of the waves that double the cell, at q = (1/2, 1/2, 1/2), is 56 cm⁻¹, with 45% of its kinetic energy on Cu, 42% on Se (34% on Se2) and 12% on Ga.", "At 600 K its phonons are strongly damped. Heat then also shifts their frequencies, which is left out, and can change the value by a third or more.", "A separate calculation of its harmonic spectrum, by frozen waves, found no imaginary mode at its own wavevectors."]}, "run_times": {"this_property": ["Drawing of randomly displaced supercells: 2 s on 4 vCPUs (AMD EPYC).", "r²SCAN single point, 110 runs: from 18 s (24 atoms, 9 k-points) to 52 s (40 atoms, 2×2×2 k-mesh) on 4 vCPUs (AMD EPYC), summing to 66 min.", "r²SCAN single point, 72 runs: from 11 s (40 atoms, 9 k-points) to 32 s (40 atoms, 3×3×3 k-mesh) on 16 vCPUs (AMD EPYC), summing to 20 min.", "r²SCAN DFPT permittivity and Born charges with their ground state (8 atoms, 245 k-points, further k-points of its own for the field's response): 87 s on 16 vCPUs (AMD EPYC).", "phono3py and FourPhonon, phonon Boltzmann transport with three-phonon scattering and randomly sampled four-phonon processes, after a fit of force constants to given forces (8 atoms, 1,210 three-phonon q-points): 5.6 min on 16 vCPUs (AMD EPYC).", "Together these used 12 vCPU-hours."]}}